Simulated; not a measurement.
{"formula": "C14H26CoO20S2", "space_group": "P-1", "property": "effective masses", "method": {"name": "r²SCAN+U+rVV10 without spin–orbit coupling or phonons, as the bare bands' conductivity masses, averaged over each edge's carriers at 300 K", "program": "The DFT code and BoltzTraP2 26.3.1"}, "notes": ["A carrier's mass is the harmonic mean over directions.", "The distance to the next band is the least at one k-point, among the states within 0.1 eV of the edge.", "A density-of-states mass is that of one band with both spins which would hold as many carriers.", "The moments are held in their order, which a real crystal may have lost at 300 K. Another order, even of nearly the same energy, can halve or double a heavy mass.", "Values are capped at 50 mₑ. A heavier mass is only rough, and the interpolation's noise can make it far too light.", "These masses can depend strongly on the U, and with the same U two codes differed by a quarter in one of our tests. Real carriers in such a crystal may hop as small polarons, which are left out.", "Coordinates of k are in the reciprocal axes of the conventional cell.", "The remaining notes are on the crystal's structure and ground state.", "In our tests on oxides, the gap in r²SCAN with a U missed measured ones by 0.5 eV on average, and was about as often too wide as too narrow.", "r²SCAN+U+rVV10 can choose the wrong magnetic order, or give one to a crystal that really has none."], "caution": "Some of these results are doubtful; see the notes after them.", "values": {"electron_mass_mₑ": 4.4, "electron_masses_by_direction_mₑ": {"at 3° from [1−10]": 2.5, "at 3° from [110]": 3.4, "normal to the ab plane": "over 50"}, "electron_density_of_states_mass_mₑ": 4.2, "effective_density_of_conduction_states_at_300_K_per_cm3": 2.2e+20, "conduction_bottom_at": "zone-boundary point k = (0.5, −0.5, 0.5)", "distance_to_the_next_conduction_band_of_its_spin_eV": 0.65, "distance_to_the_conduction_bottom_of_the_other_spin_eV": 0.0, "hole_mass_mₑ": 6.1, "hole_masses_by_direction_mₑ": {"at 15° from the normal to the ac plane": 2.6, "at 15° from a": 9.3, "normal to the ab plane": "over 50"}, "hole_density_of_states_mass_mₑ": 5.7, "effective_density_of_valence_states_at_300_K_per_cm3": 3.4e+20, "valence_top_at": "zone-boundary point k = (0.5, 0, −0.5)", "distance_to_the_next_valence_band_of_its_spin_eV": 0.03, "distance_to_the_valence_top_of_the_other_spin_eV": 0.0}, "structure": {"cell": {"a": 6.894, "b": 6.958, "c": 13.657, "alpha": 91.68, "beta": 90.24, "gamma": 119.58}, "sites": [["Co", "1a", 0, 0, 0], ["H", "2i", 0.0972, 0.7327, 0.3452], ["H", "2i", 0.1036, 0.1352, 0.818], ["H", "2i", 0.0896, 0.2156, 0.3865], ["H", "2i", 0.1227, 0.9171, 0.8258], ["H", "2i", 0.2041, 0.4431, 0.0734], ["H", "2i", 0.1425, 0.6621, 0.5794], ["H", "2i", 0.1917, 0.4315, 0.9607], ["H", "2i", 0.2919, 0.1716, 0.6186], ["H", "2i", 0.3038, 0.8918, 0.081], ["H", "2i", 0.3361, 0.3276, 0.2437], ["H", "2i", 0.3699, 0.7237, 0.2043], ["H", "2i", 0.4126, 0.1493, 0.0883], ["H", "2i", 0.5412, 0.779, 0.1235], ["C", "2i", 0.258, 0.2438, 0.3932], ["C", "2i", 0.31, 0.6888, 0.5876], ["C", "2i", 0.3356, 0.2206, 0.4846], ["C", "2i", 0.3589, 0.7604, 0.4103], ["C", "2i", 0.3874, 0.6624, 0.6769], ["C", "2i", 0.3958, 0.3041, 0.3135], ["C", "2i", 0.4455, 0.7454, 0.5061], ["O", "2i", 0.0555, 0.3234, 0.7559], ["O", "2i", 0.0641, 0.6742, 0.7675], ["O", "2i", 0.131, 0.3399, 0.0176], ["O", "2i", 0.1486, 0.0533, 0.8613], ["O", "2i", 0.1559, 0.7301, 0.4119], ["O", "2i", 0.2023, 0.1687, 0.561], ["O", "2i", 0.2855, 0.0162, 0.0604], ["O", "2i", 0.3307, 0.6124, 0.8641], ["O", "2i", 0.3804, 0.7096, 0.1335], ["O", "2i", 0.468, 0.7965, 0.3344], ["S", "2i", 0.1986, 0.5657, 0.7734]], "relaxed_in": "r²SCAN+U+rVV10 (U = 2.3 eV on Co)", "starting_structure": "a measured one from the Crystallography Open Database"}, "ground_state": {"method": "r²SCAN+U+rVV10", "program": "dft", "energy_above_hull_meV_per_atom": 102, "magnetic_order": "ferromagnetic", "kind_of_order_is_decided_in_this_method": false}, "notes_on_the_results": {"notes": ["Electrons, whose edge lies at the zone-boundary point k = (0.5, −0.5, 0.5): 2.54 mₑ at 3° from [1−10], 3.42 at 3° from [110] and 25000 normal to the ab plane, with a harmonic mean of 4.37. Their density-of-states mass, that of one band with both spins which would hold as many carriers as all their valleys do, is 4.24 mₑ. At the edge's own wavevector, the next band of its spin lies 0.93 eV higher. Among the states within 0.1 eV of the edge, that vertical distance falls to about 0.65 eV. The other spin's edge lies at about the same level.", "Holes, whose edge lies at the zone-boundary point k = (0.5, 0, −0.5): 2.63 mₑ at 15° from the normal to the ac plane, 9.26 at 15° from a and 6300 normal to the ab plane, with a harmonic mean of 6.15. Their density-of-states mass, that of one band with both spins which would hold as many carriers as all their valleys do, is 5.69 mₑ. At the edge's own wavevector, the next band of its spin lies 0.14 eV lower. Among the states within 0.1 eV of the edge, that vertical distance falls to about 0.03 eV. The other spin's edge lies at about the same level.", "The remaining notes are on the crystal's structure and ground state.", "Its volume ends 6% smaller than in the measured structure from which it began. The calculation leaves out thermal and zero-point expansion.", "The magnetic order is undecided, since the lowest states are too close to rank with confidence."], "on_the_method": {"known_error": "We have no test on magnets or on crystals of molecules or on bands as narrow as its electrons' and holes', whose masses depend strongly on the functional and the U, and whose real carriers often hop as small polarons."}}, "run_times": {"this_property": ["r²SCAN+U+rVV10 single point with band energies, 4 runs (63 atoms, 96 k-points, spin-polarised): from 2.0 min to 2.3 min (both of those: bands at 320 k-points) on 16 vCPUs, summing to 8.5 min.", "BoltzTraP2, band interpolation and Boltzmann transport (63 atoms, 8 bands, 314 irreducible k-points): 4 s on 4 vCPUs (AMD EPYC).", "Together these used 2.3 vCPU-hours."]}}